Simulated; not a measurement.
{"material": "amorphous SiO₂/largely crystalline HfO₂ with an oxide layer of 50% Mg and 50% Zr", "family": "dipole layers between amorphous silica and largely crystalline hafnia", "design": {"dopant": "Zr", "codopant": "Mg", "share": 50}, "added_cations_1e14_per_cm2": {"Mg": 3.63, "Zr": 3.63}, "method": "Learned potentials made this structure. NEP89 quenched the two films, and PET-MAD relaxed them, and then, with every mass set to 25 u, melted the middle of the stack at 5000 K, held it at 3200 K for 4.5 ps, cooled it to 1400 K in 9 ps and then to 100 K, and relaxed it. r²SCAN at 500 eV (PAW, Γ point, dipole correction) then relaxed it for up to 12 steps, towards 0.12 eV/Å. Atoms tagged 0 stayed where the potentials put them, and those tagged 2 moved as one body. The undoped stacks' and crystalline oxides' values were calculated beforehand in the DFT code, with the same PAW files. A threshold shift is the vacuum step of a blank, which is the same stack with a layer of HfO₂, less this stack's.", "check_against_measurements": "This method missed its check: for six elements, differences between mean shifts were 0.32 V off, where 0.25 was allowed and predicting no change gives 0.44. That supports a large change's direction, and not its size. The other quantities are unchecked. No measured shift was compared for Zr.", "limits": "There is no silicon channel, gate metal or fixed charge, and the layer was put at the interface by hand. The potentials have no explicit long-range electrostatics. PET-MAD's energies favour large dipoles more than r²SCAN's do, so it probably exaggerates differences between layers. The slab's free faces can set its gap. The melt's height is fixed by an assumed volume for each oxide, which the added thickness mostly repeats.", "note": "This is one small glass. Its step scatters from glass to glass by 0.6 to 1.2 V, depending on the layer, so only the mean of many is a prediction. A state's shares are as the DFT code divides it among the atoms, and another division would give other shares.", "zero_of_the_shifts": "The blank only adds HfO₂ to HfO₂, which should shift nothing, yet its vacuum step lies 0.26 ± 0.05 V from that of the stack with no layer, for an unknown cause. So the zero of these shifts is unsure by about that much, and those from the blank were mostly more negative than the measured ones. This layer's mean shift is negative from the blank and positive from the stack with no layer, so the calculation doesn't show which way it moves a threshold.", "threshold_shift_of_all_cells_V": {"mean": -0.186, "standard_error": 0.068, "cells": 127, "mean_from_the_stack_with_no_layer": 0.075}, "r2SCAN": {"vacuum_step_hafnia_less_silica_eV": -0.393, "slab_gap_eV": 3.946, "highest_filled_state_shares": {"O": 0.96, "Si": 0.0, "Hf": 0.04, "Mg": 0.0, "Zr": 0.0}, "lowest_empty_state_shares": {"O": 0.51, "Si": 0.03, "Hf": 0.35, "Mg": 0.04, "Zr": 0.08}, "threshold_shift_V": -0.491, "largest_force_left_eV_per_angstrom": 0.074, "dopants": {"Mg": {"effective_coordination_number": 4.31, "oxygen_bond_angstrom": 2.043, "share_of_its_oxygens_on_Si": 0.29, "share_of_its_oxygens_on_Hf": 0.71}, "Zr": {"effective_coordination_number": 5.14, "oxygen_bond_angstrom": 2.066, "share_of_its_oxygens_on_Si": 0.33, "share_of_its_oxygens_on_Hf": 0.71}}, "Si_O_Si_bridges": 41, "oxygens_on_one_Si": 13, "O_O_bonds": 0}, "structure_from_the_learned_potentials": {"cell_angstrom": [10.5, 10.5, 28.0], "elements": "O Si O O O O Si O O O Si O O Si O O Si Si Si O O Si O O O Si Si O Si O O O Si O O Si Si O O Si O Si O Si O O O O Si Si O O Si O O Si O O Si O O O O O O O Si O O O Si O O O Hf O O O O O Hf O O Hf O O Hf O O O Hf O O O Hf O O O Hf O Hf O O O O O O O O O O O Hf O O Hf Hf Hf O O Hf O O Hf Hf Hf Hf Hf Hf Hf O O O Hf Hf Hf O O O O O O Hf O O O O Mg O O O O Zr O O O Zr Zr Mg Zr Mg O O Mg", "tags": "01001000101100110111010010110011010010011000100000010010000101110110111111221222111211221221211221211122211212222211212222212122211111112111121211111111111111111111", "positions_angstrom": [[7.891, 5.193, 6.211], [9.414, 1.827, 10.286], [6.822, 0.282, 7.94], [1.609, 0.13, 7.891], [4.455, 8.578, 11.936], [0.536, 1.276, 5.769], [8.693, 3.921, 6.875], [8.406, 7.182, 7.912], [4.708, 2.976, 14.711], [0.491, 7.145, 7.804], [9.125, 4.543, 9.948], [7.882, 1.871, 9.73], [2.058, 3.404, 5.261], [9.74, 7.282, 8.85], [10.118, 5.919, 9.939], [7.045, 8.9, 9.763], [4.563, 2.6, 8.149], [0.902, 7.952, 13.192], [1.165, 6.003, 10.902], [9.016, 5.31, 12.874], [5.439, 8.671, 7.644], [3.859, 9.352, 10.62], [3.94, 5.146, 5.122], [1.858, 6.798, 5.531], [2.153, 5.95, 9.658], [4.308, 0.776, 5.82], [7.686, 5.619, 12.044], [4.692, 6.291, 10.123], [6.03, 9.64, 8.794], [7.02, 7.79, 5.738], [3.467, 2.477, 12.295], [1.715, 1.904, 10.168], [7.302, 1.797, 8.206], [9.421, 8.324, 10.064], [4.41, 7.724, 5.376], [0.564, 7.515, 6.208], [8.014, 8.558, 10.977], [9.622, 7.086, 5.58], [4.414, 2.258, 5.072], [3.173, 1.754, 10.858], [10.126, 4.855, 15.124], [1.221, 1.483, 8.693], [6.127, 2.892, 8.247], [3.434, 6.524, 5.858], [6.435, 5.247, 12.979], [3.928, 3.719, 7.195], [5.436, 10.142, 5.463], [4.317, 1.161, 7.412], [8.194, 6.815, 6.331], [3.628, 3.622, 5.606], [8.135, 2.38, 6.922], [1.029, 7.433, 11.627], [0.884, 2.815, 6.19], [3.536, 6.479, 7.468], [10.152, 1.203, 8.998], [1.424, 10.497, 6.269], [8.848, 4.271, 8.435], [2.868, 0.084, 5.533], [5.616, 8.594, 6.027], [9.953, 3.347, 10.567], [0.703, 9.109, 5.95], [7.456, 7.17, 11.619], [1.307, 4.803, 11.93], [4.939, 10.226, 9.776], [10.112, 3.799, 6.101], [4.091, 2.424, 9.696], [3.517, 6.739, 9.147], [1.507, 2.741, 7.706], [7.722, 4.828, 10.63], [7.868, 9.538, 12.26], [4.402, 1.889, 13.56], [3.176, 8.335, 9.553], [9.033, 5.503, 18.328], [4.962, 0.656, 17.015], [10.049, 0.586, 21.399], [8.302, 9.97, 21.112], [0.362, 0.222, 15.987], [6.55, 9.648, 22.924], [8.3, 7.246, 20.92], [8.297, 1.996, 20.912], [8.188, 8.76, 14.532], [3.166, 8.712, 15.753], [2.613, 4.608, 15.224], [4.798, 8.5, 22.501], [8.332, 1.01, 17.097], [3.245, 2.896, 17.649], [1.298, 8.502, 22.504], [1.298, 4.724, 21.114], [2.998, 0.867, 19.205], [4.798, 9.971, 21.109], [8.298, 3.247, 22.498], [6.333, 5.918, 19.167], [8.299, 4.721, 21.112], [10.497, 8.533, 18.511], [9.878, 10.117, 17.554], [3.05, 1.955, 22.868], [3.053, 7.206, 22.877], [6.379, 0.51, 19.164], [6.549, 5.835, 21.403], [9.927, 8.345, 13.67], [1.382, 2.251, 18.693], [6.063, 9.102, 14.764], [4.796, 4.723, 21.113], [6.545, 7.207, 22.872], [6.548, 1.955, 22.866], [3.072, 8.486, 18.624], [0.37, 2.676, 16.925], [4.795, 7.248, 20.917], [8.299, 9.042, 16.58], [4.796, 1.997, 20.912], [10.045, 1.954, 22.871], [1.298, 9.972, 21.111], [3.048, 0.586, 21.397], [1.295, 7.25, 20.922], [9.384, 1.135, 11.7], [9.453, 1.989, 15.592], [8.3, 8.5, 22.503], [10.453, 4.708, 17.247], [3.047, 9.648, 22.924], [1.295, 1.999, 20.914], [4.797, 3.247, 22.498], [10.05, 9.646, 22.928], [10.046, 7.204, 22.88], [1.505, 7.374, 18.831], [10.048, 5.837, 21.406], [7.264, 4.68, 17.863], [1.297, 3.25, 22.5], [6.55, 0.584, 21.396], [3.047, 5.838, 21.405], [6.704, 10.225, 17.337], [1.91, 9.193, 13.439], [4.212, 6.081, 16.87], [5.747, 3.348, 17.964], [2.711, 6.723, 15.561], [4.327, 3.999, 16.361], [4.754, 1.78, 18.748], [6.548, 4.396, 22.926], [3.519, 0.657, 14.204], [10.425, 0.838, 19.069], [0.899, 4.126, 18.867], [3.057, 5.999, 19.34], [10.048, 4.395, 22.928], [8.034, 4.841, 14.669], [3.046, 4.396, 22.928], [5.76, 1.266, 12.923], [8.198, 2.83, 14.046], [4.306, 7.016, 14.141], [5.049, 6.599, 12.074], [8.514, 3.711, 16.513], [6.369, 5.091, 16.095], [8.549, 0.347, 14.51], [7.726, 6.863, 14.909], [7.779, 1.142, 12.909], [1.394, 6.634, 14.039], [3.078, 0.151, 11.211], [5.602, 8.466, 17.54], [4.171, 9.143, 13.964], [1.058, 4.284, 13.884], [1.482, 0.467, 14.34], [4.694, 7.061, 18.786], [5.836, 7.08, 15.631], [1.266, 6.38, 17.058], [0.613, 2.337, 14.16], [3.727, 9.686, 17.317]]}, "structure_after_r2SCAN": {"cell_angstrom": [10.5, 10.5, 28.0], "elements": "O Si O O O O Si O O O Si O O Si O O Si Si Si O O Si O O O Si Si O Si O O O Si O O Si Si O O Si O Si O Si O O O O Si Si O O Si O O Si O O Si O O O O O O O Si O O O Si O O O Hf O O O O O Hf O O Hf O O Hf O O O Hf O O O Hf O O O Hf O Hf O O O O O O O O O O O Hf O O Hf Hf Hf O O Hf O O Hf Hf Hf Hf Hf Hf Hf O O O Hf Hf Hf O O O O O O Hf O O O O Mg O O O O Zr O O O Zr Zr Mg Zr Mg O O Mg", "tags": "01001000101100110111010010110011010010011000100000010010000101110110111111221222111211221221211221211122211212222211212222212122211111112111121211111111111111111111", "positions_angstrom": [[7.891, 5.193, 6.211], [9.399, 1.779, 10.255], [6.822, 0.282, 7.94], [1.609, 0.13, 7.891], [4.463, 8.549, 11.91], [0.536, 1.276, 5.769], [8.693, 3.921, 6.875], [8.406, 7.182, 7.912], [4.873, 2.782, 14.598], [0.491, 7.145, 7.804], [9.068, 4.513, 9.958], [7.857, 1.839, 9.733], [2.058, 3.404, 5.261], [9.74, 7.282, 8.85], [10.091, 5.876, 9.918], [7.065, 8.876, 9.711], [4.563, 2.6, 8.149], [1.008, 7.79, 13.049], [1.174, 5.877, 10.782], [8.899, 5.135, 12.657], [5.439, 8.671, 7.644], [3.84, 9.312, 10.61], [3.94, 5.146, 5.122], [1.858, 6.798, 5.531], [2.134, 5.848, 9.521], [4.308, 0.776, 5.82], [7.528, 5.507, 11.916], [4.648, 6.23, 10.107], [6.03, 9.64, 8.794], [7.02, 7.79, 5.738], [3.457, 2.419, 12.279], [1.681, 1.913, 10.172], [7.302, 1.797, 8.206], [9.435, 8.301, 10.069], [4.41, 7.724, 5.376], [0.564, 7.515, 6.208], [7.995, 8.459, 10.921], [9.622, 7.086, 5.58], [4.414, 2.258, 5.072], [3.147, 1.718, 10.832], [10.208, 4.679, 14.868], [1.221, 1.483, 8.693], [6.127, 2.892, 8.247], [3.434, 6.524, 5.858], [6.274, 5.122, 12.81], [3.928, 3.719, 7.195], [5.436, 10.142, 5.463], [4.317, 1.161, 7.412], [8.194, 6.815, 6.331], [3.628, 3.622, 5.606], [8.135, 2.38, 6.922], [1.12, 7.318, 11.479], [0.884, 2.815, 6.19], [3.536, 6.479, 7.468], [10.136, 1.237, 8.932], [1.424, 10.497, 6.269], [8.848, 4.271, 8.435], [2.868, 0.084, 5.533], [5.616, 8.594, 6.027], [9.864, 3.302, 10.599], [0.703, 9.109, 5.95], [7.414, 7.074, 11.507], [1.324, 4.655, 11.773], [4.935, 10.192, 9.784], [10.112, 3.799, 6.101], [4.068, 2.4, 9.683], [3.493, 6.696, 9.125], [1.507, 2.741, 7.706], [7.594, 4.774, 10.475], [7.841, 9.388, 12.227], [4.428, 1.736, 13.468], [3.161, 8.291, 9.541], [9.149, 5.265, 18.137], [4.881, 0.298, 16.791], [10.092, 0.267, 21.118], [8.344, 9.651, 20.831], [0.458, -0.01, 15.84], [6.592, 9.329, 22.643], [8.343, 6.927, 20.639], [8.34, 1.677, 20.632], [8.274, 8.568, 14.316], [3.159, 8.549, 15.648], [2.725, 4.396, 15.017], [4.841, 8.181, 22.22], [8.339, 0.743, 16.835], [3.305, 2.65, 17.444], [1.341, 8.183, 22.224], [1.34, 4.404, 20.834], [3.018, 0.537, 18.867], [4.841, 9.652, 20.829], [8.341, 2.928, 22.218], [6.375, 5.592, 18.944], [8.342, 4.402, 20.832], [10.644, 8.31, 18.239], [9.893, 9.865, 17.338], [3.092, 1.636, 22.588], [3.096, 6.887, 22.596], [6.403, 0.177, 18.853], [6.591, 5.516, 21.123], [10.008, 8.12, 13.492], [1.421, 2.006, 18.449], [6.15, 9.116, 14.777], [4.839, 4.404, 20.832], [6.588, 6.888, 22.591], [6.59, 1.636, 22.586], [3.175, 8.21, 18.382], [0.439, 2.445, 16.686], [4.838, 6.928, 20.636], [8.409, 8.771, 16.324], [4.839, 1.677, 20.632], [10.088, 1.635, 22.591], [1.341, 9.652, 20.831], [3.091, 0.267, 21.117], [1.338, 6.93, 20.642], [9.396, 0.961, 11.596], [9.47, 1.768, 15.421], [8.343, 8.18, 22.222], [10.543, 4.483, 17.011], [3.09, 9.329, 22.644], [1.338, 1.68, 20.634], [4.84, 2.928, 22.218], [10.093, 9.327, 22.647], [10.089, 6.885, 22.6], [1.602, 7.101, 18.595], [10.091, 5.518, 21.126], [7.382, 4.383, 17.717], [1.34, 2.93, 22.22], [6.593, 0.265, 21.116], [3.09, 5.518, 21.124], [6.66, 9.863, 16.969], [1.978, 9.045, 13.31], [4.301, 5.843, 16.643], [5.838, 3.037, 17.713], [2.808, 6.545, 15.384], [4.407, 3.784, 16.224], [4.842, 1.472, 18.48], [6.59, 4.076, 22.646], [3.506, 0.549, 14.12], [10.447, 0.601, 18.823], [0.995, 3.892, 18.604], [3.132, 5.716, 19.061], [10.09, 4.076, 22.648], [8.123, 4.661, 14.508], [3.089, 4.076, 22.648], [5.714, 1.038, 12.769], [8.168, 2.662, 13.881], [4.42, 6.952, 14.046], [4.961, 6.518, 12.038], [8.636, 3.503, 16.31], [6.53, 4.903, 15.976], [8.65, 0.169, 14.294], [7.694, 6.697, 14.586], [7.761, 0.996, 12.78], [1.528, 6.457, 13.848], [3.026, 0.114, 11.145], [5.877, 8.026, 17.306], [4.252, 9.065, 13.962], [1.19, 4.047, 13.706], [1.494, 0.297, 14.15], [4.781, 6.819, 18.543], [5.945, 6.847, 15.537], [1.348, 6.143, 16.81], [0.636, 2.134, 13.963], [3.291, 9.724, 17.223]]}, "run_times": ["melt and quench of 2 cells with the learned potential PET-MAD, 64 runs (164 atoms): 2,145 to 4,724 s each on 4 vCPUs (AMD EPYC, Intel Xeon).", "r²SCAN relaxation, 127 runs (164 atoms): 98 to 1,416 s each on 16 vCPUs (AMD EPYC, Intel Xeon).", "HSE06 single point, 4 runs (164 atoms): 370 to 740 s each on 16 vCPUs (AMD EPYC, Intel Xeon)."]}